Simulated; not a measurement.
{"formula": "TiSn9O20", "space_group": "C2/m", "property": "point defect", "of": {"defect": "Sn on Ti's site"}, "method": {"name": "DD-RSH-CAM supercell at one k-point, with the atoms held where r²SCAN left them after a search in PBEsol, and corrected for its size", "program": "VASP 6.6.1, with our DFT code for the band gap and the permittivities, and pydefect 0.10.1 for the correction", "known_error": "This sort of defect wasn't checked systematically, but donors' levels deeper than 0.1 eV were 0.4 eV from measured ones on average, and anion vacancies' 0.2 eV."}, "notes": ["Charges from +2 to −2 were calculated, in a supercell of 90 atoms whose images lie 10.0 Å apart. There, at one mean-value k-point, away from Γ, VASP relaxed 16 defect structures with PBEsol, and then, with r²SCAN, the best at each charge that the defect held. A relaxation stops, often at its first step in the second functional, once it is predicted to gain under 4 meV more in the first or 8 meV in the second, and that gain is counted. One that runs out of steps may have up to 50 meV left. The size correction (after Kumagai and Oba) uses a static permittivity of 12.7 to 17.0 by axis.", "VASP then ran DD-RSH-CAM on three of the defect's structures and on the perfect cell, with the atoms held. Those are the states that were stable in r²SCAN or might become so, and the hybrid hasn't tested any other charge. The valence-band top is the perfect cell's highest level, moved by r²SCAN's step from its k-point to the true top, and the gap of 4.5 eV is DD-RSH-CAM's by our DFT code. These values leave out spin–orbit coupling, which hardly changes the ground state's gap. DD-RSH-CAM's share of exact exchange falls from 100% at short range to 23% at long range, which is the inverse of the crystal's electronic permittivity, and is half way between at 0.3 Å. Where a band edge is made of d levels whose shell isn't full, DD-RSH-CAM's gap can be far too wide: by 1 to 3 eV in the monoxides from MnO to NiO (Liu et al., 2020, J. Phys.: Condens. Matter 32, 015502). In our tests it is 0.7 eV too wide in TiO₂, whose shell is empty, and in LiCoO₂, whose cobalt has no moment, it is 6.5 eV where HSE06 gives 4.2.", "But for a few atoms, the crystal's cell is nearly 5 copies of a smaller one. The smaller cell's bands and phonon branches are folded into this one's zone, so a gap may be direct, or a state or mode lie at Γ, only by that folding.", "An electron that might trap itself beside it wasn't sought. Only the nearest neighbours are listed, so longer bonds may be left out.", "The remaining notes are on the crystal's structure and ground state.", "The gap in r²SCAN is typically 20 to 30% too narrow, by our tests."], "caution": "Some of these results are doubtful; see the notes after them.", "values": {"host_band_gap_eV": 4.47, "stable_charges": null, "transition_levels": [{"charges": "+1/0", "above_valence_band_eV": null, "below_conduction_band_eV": null}]}, "structure": {"cell": {"a": 14.379, "b": 6.705, "c": 7.425, "beta": 92.48}, "sites": [["Ti", "2a", 0, 0, 0], ["Sn", "2c", 0, 0, 0.5], ["Sn", "4i", 0.1976, 0, 0.1988], ["Sn", "4i", 0.1994, 0, 0.7015], ["Sn", "4i", 0.3992, 0, 0.4013], ["Sn", "4i", 0.4012, 0, 0.9022], ["O", "4g", 0, 0.2987, 0], ["O", "4i", 0.0565, 0, 0.2469], ["O", "4i", 0.1329, 0, 0.9428], ["O", "4i", 0.2599, 0, 0.4554], ["O", "4i", 0.338, 0, 0.1451], ["O", "4i", 0.4618, 0, 0.6567], ["O", "8j", 0.1009, 0.1946, 0.5952], ["O", "8j", 0.1999, 0.3056, 0.1976]], "relaxed_in": "r²SCAN", "starting_structure": "a calculated one from the Materials Project"}, "ground_state": {"method": "r²SCAN", "program": "our DFT code", "energy_above_hull_meV_per_atom": 11, "magnetic_order": "none"}, "notes_on_the_results": {"notes": ["The study in r²SCAN has these doubts. A hole traps itself beside it by 0.16 eV, and in the perfect crystal by 0.32 eV, so the defect hardly binds it, and the energy and levels at a charge of +1 aren't counted. The hybrid ran only on its structures, so a level beside a charge of +1 isn't settled here either.", "As the Fermi level rises through the gap, the defect's charge seems to go from +1 to 0. (+1/0) isn't settled, and came out 1.01 eV above the valence-band top and 3.46 eV below the conduction-band bottom. No negative state was found to be stable in the gap.", "Counting from the valence-band top, the study from r²SCAN's energies, in HSE06's gap of 3.3 eV, has (+1/0) at 0.16 eV. That puts (+1/0) 3.11 eV below HSE06's conduction-band bottom. That study's energy at a charge of +1 isn't plain r²SCAN's, whose self-interaction tends to spread a carrier. The trapped hole's energy is taken from its orbital, as calculated in the same structure without that carrier. Not all of that study's levels are settled.", "At a charge of 0, it has 6 O at 2.07 Å, where Ti had 6 O at 1.97 to 2.00 Å. At a charge of +1, with one unpaired electron and 83% of the atoms' spin on one O, it has 6 O at 2.00 to 2.16 Å, where Ti had 6 O at 1.97 to 2.00 Å.", "At a charge of +1, DD-RSH-CAM leaves a force of 1.1 eV/Å, net of any in the perfect cell, on an atom, so that state might gain up to some tenths of an eV by relaxing."]}, "run_times": {"this_property": ["Our DFT code, r²SCAN DFPT permittivity and Born charges with their ground state (30 atoms, 48 k-points, further k-points of its own for the field's response): 94 s on 16 vCPUs (AMD EPYC).", "Our DFT code, RPA@r²SCAN dielectric matrix at one q-point with its ground state (30 atoms, 4 k-points, 1,492 empty bands, 150 eV screening cutoff): 86 s on 16 vCPUs (Intel Xeon).", "Our DFT code, DD-RSH-CAM single point (30 atoms, 36 k-points): 3.3 min on 16 vCPUs (Intel Xeon).", "Our DFT code, r²SCAN single point (30 atoms, 36 k-points): 18 s on 4 vCPUs (Intel Xeon).", "Our DFT code, HSE06 single point (30 atoms, 36 k-points): 89 s on 16 vCPUs (AMD EPYC).", "Our DFT code, r²SCAN single point with band energies (30 atoms, 50 k-points, bands at 4 k-points): 29 s on 4 vCPUs (Intel Xeon Platinum 8488C).", "Our DFT code, r²SCAN DFPT Γ-point phonons, permittivity and Born charges with their ground state (30 atoms, 48 k-points, further k-points of its own for the field's response): 3.4 min on 16 vCPUs (AMD EPYC).", "pydefect, finite-size charge corrections, 19 runs: 2 to 6 s each on 4 vCPUs, summing to 48 s.", "Its runs, timed or not, include those on the perfect crystal, and the semilocal search for the defect's structures."]}}